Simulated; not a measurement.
{"reaction": "[MoO₃F₂(H₂O)]²⁻ + e⁻ ⇌ [MoO₂F₂(OH)₂]³⁻", "what": "Reduction of Mo(VI) with 2 × fluoride, at a net charge of −2, to Mo(V), with no proton", "ligand": {"name": "fluoride", "as_a_neutral_molecule": "HF", "SMILES_without_its_movable_protons,_and_with_its_donors_numbered": "[F-:1]"}, "about": "An equilibrium in water at 25 °C and infinite dilution, of the sort that decides what wet etches, cleans and polishes dissolve and keep in solution. A complex here has one central atom, and is given in its lowest form found, with whatever number of bound waters that has. Ions and ligands are crossed to fill series, so many of these species would really precipitate, polymerise or react further, or form too slowly to be seen, and none of that is considered.", "series": ["Reduction of M(VI) with 2 × fluoride, at a net charge of −2, to M(V), with no proton", "Reduction of Mo(VI) with 2 × L, at a net charge of −2, to Mo(V), with no proton", "Reduction of Mo(VI) with n × fluoride, at a net charge of −2, to Mo(V), with no proton", "Reduction of Mo(VI) with 2 × fluoride, at a net charge of q, to Mo(V), with no proton"], "method": {"solvent": "There are two models of the water, both inside a continuum. The fuller one gives each solute 12 explicit outer waters, beyond any that are bound to its centre. The other has no outer waters. The continuum has no hydrogen bonds, and hydrates small or highly charged ions too weakly, so without outer waters a reaction that neutralises charge is often too favourable by many powers of ten.", "structures": "The learned potential OrbMol-v2, with a cheap continuum and corrections from DFT, searched the number of bound waters, the donors, the protons' places, the shape and the conformation. The lowest forms were then relaxed in B3LYP-D4 by PySCF, in C-PCM water with SMD's radii, with def2-SVP on H to F, def2-TZVP on heavier atoms (less the main groups' f functions), and diffuse functions on N, chalcogens and halogens. They were ranked by their free energy in ωB97M-V, the main method, less 8 kJ/mol for each bound water, which is our estimate of its gain from outer waters. The lowest was given outer waters, as were any close second and any likely form with one or two more bound waters, which may last only among outer ones. The lowest of those was then taken, by that method and the potential's vibrations, or by DFT's own where those were in doubt. It's used in every method. The model with no outer waters uses the form from which that cluster was begun, which needn't be its own lowest. Except under its clusters, a species is described below as it is with no outer waters.", "outer_waters": "The learned potential searched about 250 arrangements of the outer waters on that form, and B3LYP-D4 relaxed the whole of the likeliest cluster in which the solute keeps its protons and ligands. Its vibrations are from one-sided differences of DFT's forces, less the potential's estimate of their anharmonic error. A solute X has the chemical potential of X(H₂O)₁₂, less that of (H₂O)₁₂ at a twelfth of the liquid's concentration. One minimum so stands for the liquid's many arrangements. Bound waters may come off as it relaxes, which leaves more than 12 outer ones, and those further ones are subtracted at water's own chemical potential. The solute's conformation isn't searched again among the waters, so it may keep an inner hydrogen bond that they would really open. A free ligand, or an ion with only water's ligands, usually has the mean of two or three independent searches. Any CCSD(T) value with outer waters is ωB97M-V's, plus what CCSD(T) changes in the reaction without them, in which each proton is for this counted as H₃O⁺ less H₂O. There is none if a species has another form among the waters.", "free_energies": "All methods share the terms for nuclear motion: a rigid rotor with B3LYP-D4's unscaled harmonic vibrations, from differences of its forces, with Grimme's free-rotor entropy for modes under about 100 cm⁻¹. Small imaginary wavenumbers, which waters' nearly free turns often give, count as real. The terms include the spin's multiplicity and the symmetry number, which for a complex and its clusters is that of its donors on the nearest ideal polyhedron, halved if it's chiral and its ligand isn't. A linear complex has the whole molecule's, if that is larger. Other forms, conformers and orbital degeneracy aren't counted. Solutes are at 1 mol/L, and water is the pure liquid.", "stand_ins": "So it searched again, with a closed-shell element standing in for the centre, for the forms and outer waters of [MoO₃F₂(H₂O)]²⁻, and for the forms and outer waters of [MoO₂F₂(OH)₂]³⁻. DFT relaxed both results with the real element, and the second was taken if it was clearly lower or a new form.", "energies": "Final energies are single points by PySCF, in the def2-TZVPD basis with density fitting, in SMD's continuum of water at 25 °C, with SMD18's radii for Br and I and at least 2 Å for each metal. Elements past Kr have def2's scalar-relativistic core potentials, and there is no other relativity, no spin–orbit coupling and no counterpoise correction. The second continuum is C-PCM, with 1.2 times the van der Waals radii (1.32 Å for H, and at least 2.4 Å for metals) and no surface tensions. The values in a vacuum are on the same structures. There most ions with two or more negative charges don't bind their last electrons, which only the basis holds in. Open shells are unrestricted. Several fillings of the centre's open shell were tried where its levels lie close.", "water": "With outer waters, a water molecule's chemical potential is the step from (H₂O)₁₂ to (H₂O)₁₃, by the means of about 16 searches of each. Without them, it's that of one molecule in the continuum, at 55.34 mol/L.", "protons": "With outer waters, the proton's chemical potential is calculated, as the step from (H₂O)₁₂ to H⁺(H₂O)₁₂. Without them it isn't calculated: its hydration free energy is −1112.5 kJ/mol, which Tissandier and colleagues derived from measurements (as given by Kelly, Cramer and Truhlar, J. Phys. Chem. B 111, 408).", "electrons": "The electron is at the standard hydrogen electrode, with H₂ gas at 1 bar calculated in the same method.", "properties": "Charges, spins and Wiberg's bond orders are of ωB97M-V's orbitals in SMD, in intrinsic atomic orbitals that are built on the free atoms' Hartree–Fock orbitals. The frontier levels are that calculation's too, where the lowest empty one is often a diffuse state, and the dipole is about the centre of mass.", "tests": "Of 464 species that were searched again with twice the starts, 13 came out over 14 kJ/mol lower with outer waters, which is 2.5 powers of ten in a constant, and 13 as much higher. The largest fall was 25 kJ/mol. Of 925 searches of outer waters on ions that had several, 1 ended over 25 kJ/mol above their middle one, or the lower of two. Such a stray is left out, but wouldn't be noticed in a complex with a ligand, which nearly always has only one. In 189 reactions with no outer waters, ωB97M-V/def2-QZVPPD was 2.9 kJ/mol from the main method on average (4.2% of their free energies' mean size). In 189 reactions with no outer waters, ωB97M-V by Psi4 was 0.9 kJ/mol from the main method on average (1.3% of their free energies' mean size).", "runs": "The runs below include those on rival forms, whose warnings needn't apply to the forms that are used."}, "results": [{"model": "with 12 outer waters", "equation": "[MoO₃F₂(H₂O)]²⁻ + e⁻ ⇌ [MoO₂F₂(OH)₂]³⁻", "known_error": "Against 76 potentials that were measured, or follow from measured constants, ωB97M-V's values with 12 outer waters were 0.20 V off on average (34% of their mean size), with a mean error of +0.12. The other methods' average misses were: PBE0-D3(BJ) 0.19, r²SCAN-D4 0.31, CCSD(T) 0.08 (on 12). Between like-charged cases that differ only in the ion or the ligand, the 104 changes were off by 35% of their measured mean size, and 96% of the 83 of 0.2 V or more had the right sign. Within one oxidation state, the 46 changes were off by 14% of their measured mean size, and 100% of the 35 of 0.2 V or more had the right sign. The check of ωB97M-V, whose marks were 0.3 V, 50% and 85%, was passed. Too few have this case's charges or this ion or this ligand to give an error for those.", "scatter": "Independent searches of one solute's outer waters scatter by about 6 kJ/mol, which here is a standard deviation of about 0.08 in the value.", "standard potential against the hydrogen electrode, in V": {"ωB97M-V": -0.91, "PBE0-D3(BJ)": -0.96, "r²SCAN-D4": -1.27}, "agreement": "The 3 methods agree in sign, and span 0.36, or 40% of ωB97M-V's value. They share the structures and the model of the water, whose errors aren't in that spread."}, {"model": "with no outer waters", "equation": "[MoO₃F₂(H₂O)]²⁻ + e⁻ ⇌ [MoO₂F₂(OH)₂]³⁻", "known_error": "Against 76 potentials that were measured, or follow from measured constants, ωB97M-V's values with no outer waters were 0.47 V off on average (83% of their mean size), with a mean error of +0.43. The other methods' average misses were: PBE0-D3(BJ) 0.36, r²SCAN-D4 0.27, LC-ωPBE-D3(BJ) 0.44, CCSD(T) 0.29 (on 12). Between like-charged cases that differ only in the ion or the ligand, the 104 changes were off by 29% of their measured mean size, and 99% of the 83 of 0.2 V or more had the right sign. Within one oxidation state, the 46 changes were off by 18% of their measured mean size, and 100% of the 35 of 0.2 V or more had the right sign. The check of ωB97M-V, whose marks were 0.3 V, 50% and 85%, was missed. Too few have this case's charges or this ion or this ligand to give an error for those.", "standard potential against the hydrogen electrode, in V": {"ωB97M-V": -1.26, "PBE0-D3(BJ)": -1.61, "r²SCAN-D4": -1.88, "LC-ωPBE-D3(BJ)": -1.37}, "agreement": "The 4 methods agree in sign, and span 0.62, or 49% of ωB97M-V's value. They share the structures and the model of the water, whose errors aren't in that spread.", "in_another_continuum": {"ωB97M-V in C-PCM": -1.61}}], "free_energy's_parts_kJ_per_mol, with H₂ as the reductant": {"ωB97M-V energy in a vacuum": 2262.5, "ωB97M-V SMD solvation": -1002.2, "the protons' cited hydration": -1112.5, "B3LYP-D4 nuclear motion, with spin and symmetry": -25.7, "total with no outer waters": 122.0, "ωB97M-V change to the model with outer waters": -34.5, "total with 12 outer waters": 87.5}, "species": [{"species": "[MoO₃F₂(H₂O)]²⁻", "spin": "singlet", "coordination_number": 6, "shape": "distorted octahedral", "opposite_each_other": ["F and O", "F and O", "H₂O and O"], "bonds_to_the_centre": [{"donor": "F", "B3LYP-D4_lengths_Å": [2.066, 2.068], "ωB97M-V_bond_orders": [0.36, 0.36]}, {"donor": "O", "B3LYP-D4_lengths_Å": [1.743, 1.756, 1.756], "ωB97M-V_bond_orders": [1.5, 1.45, 1.45]}, {"donor": "H₂O", "B3LYP-D4_lengths_Å": [2.53], "ωB97M-V_bond_orders": [0.12]}], "ωB97M-V_charges_e": {"Mo": 1.87, "F, on average": -0.72, "O, on average": -0.83, "H₂O": 0.07}, "most_positive_proton": {"on": "O", "ωB97M-V_charge_e": 0.418, "B3LYP-D4_bond_length_Å": 0.971}, "ωB97M-V_levels_eV": {"highest filled": -9.581, "lowest empty": 0.965}, "ωB97M-V_dipole_D": 6.0, "ωB97M-V_SMD_solvation_energy_kJ_per_mol": -938.0, "B3LYP-D4_zero_point_energy_kJ_per_mol": 94.9, "symmetry_number": 1, "searched": {"relaxations by the learned potential": 528, "constitutions ranked by DFT": 18, "forms that DFT began to relax": 12}, "other_forms": [{"form": "[MoO₃F₂]²⁻", "spin": "singlet", "shape": "trigonal bipyramidal", "donors": {"F": 2, "O": 3}, "free_energy_above_it_with_no_outer_waters_kJ_per_mol": {"ωB97M-V": -13.1, "PBE0-D3(BJ)": -16.6, "r²SCAN-D4": -7.5, "LC-ωPBE-D3(BJ)": -16.7}}, {"form": "[MoO₂F₂(OH)₂]²⁻", "spin": "singlet", "shape": "octahedral", "donors": {"F": 2, "O": 2, "OH": 2}, "free_energy_above_it_with_no_outer_waters_kJ_per_mol": {"ωB97M-V": 5.8, "PBE0-D3(BJ)": 8.7, "r²SCAN-D4": 7.4, "LC-ωPBE-D3(BJ)": 4.9}}], "B3LYP-D4_harmonic_wavenumbers_cm⁻¹": "92 113 131 149 162 217 240 289 334 339 363 375 425 466 479 791 812 916 1592 3749 3825", "B3LYP-D4_atoms_Å": "Mo 0.000 0.000 0.000; F -1.646 -1.064 -0.653; F 0.682 -1.946 -0.159; O 1.392 0.298 1.028; O -1.122 1.222 0.573; O 0.499 0.545 -1.579; O -0.809 -1.259 2.039; H -0.374 -2.117 1.899; H -1.754 -1.447 1.920", "forms_compared_with_outer_waters": {"about": "Each is from its own search, and as DFT left it. Their free energies are by ωB97M-V and the learned potential's vibrations, and are unsure by about 10 kJ/mol. ", "forms": [{"form": "[MoO₃F₂(H₂O)]²⁻", "spin": "singlet", "shape": "octahedral", "donors": {"F": 2, "O": 3, "H₂O": 1}, "free_energy_kJ_per_mol": 0}, {"form": "[MoO₃F₂]²⁻", "spin": "singlet", "shape": "trigonal bipyramidal", "donors": {"F": 2, "O": 3}, "free_energy_kJ_per_mol": 19}]}, "its_clusters_with_outer_waters": [{"hydrogen_bonds_given_to_the_outer_waters": 2, "hydrogen_bonds_taken_from_them": 9, "ωB97M-V_charge_on_them_e": -0.43, "B3LYP-D4_bonds_to_the_centre_Å": {"F": [2.097, 2.108], "O": [1.735, 1.755, 1.758], "H₂O": [2.336]}, "ωB97M-V_chemical_potential_less_that_with_no_outer_waters_kJ_per_mol": -36.9}], "the_first_cluster's_B3LYP-D4_atoms_Å": "Mo 0.000 0.000 0.000; F -1.889 -0.727 -0.547; F 0.397 -1.874 -0.879; O 1.628 -0.053 0.654; O -0.802 1.192 1.014; O 0.193 0.824 -1.514; O -0.484 -1.444 1.771; H -0.007 -2.303 1.848; H -1.422 -1.631 2.019; O -2.264 -1.090 -3.199; H -2.114 -0.953 -2.237; H -2.842 -1.866 -3.244; O -0.671 1.339 3.717; H -0.804 1.269 2.738; H -1.035 0.514 4.072; O -2.986 -3.144 -0.098; H -2.177 -3.707 -0.125; H -2.635 -2.255 -0.333; O 2.821 -2.211 -1.921; H 1.919 -2.144 -1.525; H 2.734 -2.864 -2.631; O 3.412 -1.112 4.190; H 2.850 -1.586 4.821; H 2.882 -0.317 3.918; O 2.064 1.014 3.169; H 1.143 1.136 3.491; H 1.943 0.665 2.255; O 2.643 0.454 -2.852; H 2.802 -0.478 -2.588; H 1.783 0.661 -2.428; O 3.098 -2.200 1.634; H 2.617 -1.447 1.219; H 3.285 -1.881 2.548; O -0.467 -4.333 -0.306; H -0.032 -4.380 0.570; H -0.168 -3.452 -0.628; O -3.059 -2.114 2.425; H -3.153 -2.623 1.579; H -3.067 -2.781 3.128; O 0.958 -3.784 2.046; H 0.982 -4.116 2.955; H 1.815 -3.293 1.910; O -2.037 3.381 -0.067; H -1.604 2.592 0.339; H -2.456 3.836 0.679"}, {"species": "[MoO₂F₂(OH)₂]³⁻", "spin": "doublet", "spins_tried": ["doublet"], "ωB97M-V_⟨S²⟩": 0.753, "coordination_number": 6, "shape": "distorted octahedral", "opposite_each_other": ["F and O", "F and OH", "O and OH"], "bonds_to_the_centre": [{"donor": "F", "B3LYP-D4_lengths_Å": [2.078, 2.167], "ωB97M-V_bond_orders": [0.37, 0.29]}, {"donor": "O", "B3LYP-D4_lengths_Å": [1.768, 1.796], "ωB97M-V_bond_orders": [1.48, 1.38]}, {"donor": "OH", "B3LYP-D4_lengths_Å": [2.058, 2.163], "ωB97M-V_bond_orders": [0.53, 0.4]}], "ωB97M-V_charges_e": {"Mo": 1.75, "F, on average": -0.76, "OH, on average": -0.68, "O, on average": -0.93}, "ωB97M-V_spin_on_the_centre": 0.84, "most_positive_proton": {"on": "O", "ωB97M-V_charge_e": 0.361, "B3LYP-D4_bond_length_Å": 0.969}, "ωB97M-V_levels_eV": {"highest filled": -6.468, "lowest empty": 1.107}, "ωB97M-V_dipole_D": 2.67, "ωB97M-V_SMD_solvation_energy_kJ_per_mol": -1940.2, "B3LYP-D4_zero_point_energy_kJ_per_mol": 87.5, "symmetry_number": 0.5, "searched": {"relaxations by the learned potential": 264, "constitutions ranked by DFT": 10, "forms that DFT began to relax": 14}, "other_forms": [{"form": "[MoO₃F₂]³⁻", "spin": "doublet", "shape": "trigonal bipyramidal", "donors": {"F": 2, "O": 3}, "free_energy_above_it_with_no_outer_waters_kJ_per_mol": {"ωB97M-V": 24.6, "PBE0-D3(BJ)": 16.7, "r²SCAN-D4": 24.7, "LC-ωPBE-D3(BJ)": 22.2}}], "B3LYP-D4_harmonic_wavenumbers_cm⁻¹": "137 147 188 197 217 236 264 281 299 312 314 363 373 395 453 624 676 733 836 3786 3801", "B3LYP-D4_atoms_Å": "Mo 0.000 0.000 0.000; F 0.609 -1.965 0.680; F -1.912 -0.571 0.580; O 1.957 0.350 -0.530; O 0.345 0.554 1.673; O -0.169 -1.304 -1.718; O -0.661 1.294 -1.007; H 2.194 -0.230 -1.268; H 0.119 -2.164 -1.380", "its_clusters_with_outer_waters": [{"hydrogen_bonds_given_to_the_outer_waters": 1, "hydrogen_bonds_taken_from_them": 11, "ωB97M-V_charge_on_them_e": -0.9, "B3LYP-D4_bonds_to_the_centre_Å": {"F": [2.056, 2.146], "O": [1.76, 1.814], "OH": [2.06, 2.124]}, "ωB97M-V_chemical_potential_less_that_with_no_outer_waters_kJ_per_mol": -78.5}], "the_first_cluster's_B3LYP-D4_atoms_Å": "Mo 0.000 0.000 0.000; F 0.342 -2.010 0.668; F -2.002 -0.370 0.288; O 2.013 0.266 -0.350; O 0.227 0.450 1.686; O -0.089 -1.206 -1.746; O -0.427 1.423 -1.041; H 2.268 -0.026 -1.242; H 0.053 -2.124 -1.472; O 1.925 -0.367 -3.324; H 1.694 0.586 -3.377; H 1.165 -0.748 -2.804; O -3.340 1.743 3.589; H -4.194 1.404 3.897; H -3.419 1.773 2.599; O -2.750 1.700 -2.363; H -3.414 1.729 -1.657; H -1.889 1.604 -1.871; O 1.003 2.307 -3.105; H 0.353 2.503 -3.796; H 0.458 2.004 -2.323; O 0.591 3.135 2.201; H -0.092 3.482 1.588; H 0.474 2.160 2.119; O 3.804 -0.316 1.526; H 3.142 -0.092 0.808; H 3.819 0.464 2.099; O 2.657 2.864 0.224; H 2.446 1.933 -0.042; H 2.000 3.053 0.927; O -2.220 -0.901 -3.369; H -1.433 -1.056 -2.779; H -2.536 -0.016 -3.089; O -1.348 3.584 0.232; H -0.952 2.833 -0.295; H -1.428 4.326 -0.385; O -1.231 -0.095 3.948; H -0.684 0.065 3.144; H -1.982 0.531 3.854; O 2.187 -2.396 2.522; H 1.464 -2.284 1.856; H 2.819 -1.684 2.279; O -3.428 1.800 0.865; H -2.929 0.979 0.633; H -2.803 2.525 0.643"}], "run_times": ["a search by a learned potential (OrbMol-v2, with a cheap continuum), with single points by B3LYP-D4 in C-PCM water in PySCF, 2 runs (3 to 12 atoms): 18 to 62 s each on 8 vCPUs (AMD EPYC, Intel Xeon).", "relaxation of the likeliest forms by B3LYP-D4 in C-PCM water, in PySCF, 3 runs (3 to 9 atoms): 17 to 99 s each on 4 vCPUs (AMD EPYC).", "a search by a learned potential (OrbMol-v2, with a cheap continuum), with single points and forces by B3LYP-D4 in C-PCM water in PySCF, 2 runs (12 atoms): 150 to 172 s each on 8 vCPUs (Intel Xeon).", "relaxation of the likeliest forms by B3LYP-D4 in C-PCM water, in PySCF, 3 runs (9 to 12 atoms): 122 to 450 s each on 8 vCPUs (AMD EPYC, Intel Xeon).", "a search by a learned potential (OrbMol-v2, with a cheap continuum and a closed-shell stand-in for the centre), with single points by B3LYP-D4 in C-PCM water in PySCF (12 atoms): 64 s on 8 vCPUs (AMD EPYC).", "a search by a learned potential (OrbMol-v2, with a cheap continuum and a closed-shell stand-in for the centre), with single points and forces by B3LYP-D4 in C-PCM water in PySCF, 2 runs (12 atoms): 160 to 187 s each on 8 vCPUs (AMD EPYC, Intel Xeon).", "vibrations by B3LYP-D4 in C-PCM water, in PySCF, 7 runs (2 to 9 atoms): 5 to 284 s each on 4 vCPUs (AMD EPYC).", "def2-TZVPD single points in PySCF, in four functionals in SMD water, and in ωB97M-V also in C-PCM and a vacuum, 10 runs (2 to 9 atoms): 5 to 560 s each on 4 vCPUs (AMD EPYC, Intel Xeon).", "a search for forms with more bound waters by a learned potential (OrbMol-v2, with a cheap continuum), with single points by B3LYP-D4 in C-PCM water in PySCF (12 atoms): 42 s on 8 vCPUs (AMD EPYC).", "a search of outer waters by a learned potential (OrbMol-v2, with a cheap continuum), 3 runs (42 to 45 atoms): 397 to 800 s each on 32 vCPUs (AMD EPYC, Intel Xeon).", "relaxation with outer waters by B3LYP-D4 in C-PCM water, in PySCF, 6 runs (42 to 45 atoms): 751 to 2,200 s each on 16 vCPUs (AMD EPYC, Intel Xeon).", "a search of outer waters by a learned potential (OrbMol-v2, with a cheap continuum), with a closed-shell stand-in for the centre, 3 runs (42 to 45 atoms): 460 to 1,067 s each on 32 vCPUs (AMD EPYC, Intel Xeon).", "def2-TZVPD single points in PySCF, in three functionals in SMD water, 3 runs (42 to 45 atoms): 806 to 1,342 s each on 16 vCPUs (AMD EPYC, Intel Xeon).", "vibrations with outer waters by B3LYP-D4 in C-PCM water, in PySCF, 4 runs (45 atoms): 1,244 to 1,941 s each on 32 vCPUs (AMD EPYC).", "relaxation by B3LYP-D4 in C-PCM water, in PySCF (2 atoms): 17 s on 4 vCPUs (AMD EPYC)."]}